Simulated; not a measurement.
{"formula": "ScZnSi", "space_group": "P6_3/mmc", "property": "electric field gradients and quadrupole couplings", "method": {"name": "r²SCAN", "program": "dft", "known_error": "In our tests on 74 crystals, 83 quadrupole couplings of various elements lay typically 10% from the measured ones, and within 25% four times in five, though small ones can be far off."}, "notes": ["The gradients are for atoms at rest. Vzz is the tensor's principal value of largest size. A coupling is the size of eQVzz/h, for the isotope's tabulated quadrupole moment Q (Stone, IAEA, INDC(NDS)-0833, 2021). A site's number counts its element's sites in the structure's order."], "caution": "Some of these results are doubtful; see the notes after them.", "values": {"sites": {"Sc1": {"Vzz_1e21_V_per_m2": -0.4, "asymmetry": 0.0, "Vzz_axis": "along c", "isotope": "45Sc", "quadrupole_coupling_size_MHz": 2.14, "highest_NQR_line_MHz": 0.459}, "Sc2": {"Vzz_1e21_V_per_m2": 0.3, "asymmetry": 0.0, "Vzz_axis": "along c", "isotope": "45Sc", "quadrupole_coupling_size_MHz": 1.62, "highest_NQR_line_MHz": 0.347}, "Zn": {"Vzz_1e21_V_per_m2": 3.13, "asymmetry": 0.0, "isotope": "67Zn", "quadrupole_coupling_size_MHz": 9.22, "highest_NQR_line_MHz": 2.77}, "Si": {"Vzz_1e21_V_per_m2": 0.03}}}, "structure": {"cell": {"a": 4.054, "c": 14.274}, "sites": [["Sc", "2a", 0, 0, 0], ["Sc", "2b", 0, 0, 0.25], ["Zn", "4f", "1/3", "2/3", 0.1454], ["Si", "4f", "1/3", "2/3", 0.615]], "relaxed_in": "r²SCAN", "starting_structure": "a calculated one from the Alexandria database"}, "ground_state": {"method": "r²SCAN", "program": "dft", "energy_above_hull_meV_per_atom": 12, "magnetic_order": "none"}, "notes_on_the_results": {"notes": ["At Zn and Si, a coarser mesh of k-points may change the gradient by up to a quarter, or by 0.04 × 10²¹ V/m² where it is small.", "At Si the asymmetry comes out as 0.00. Only Vzz is given as a value, and it shows only that the gradient is near zero, since in a metal so small a one may be mostly the k-mesh's noise."]}, "run_times": {"this_property": ["r²SCAN single point with electric field gradients (12 atoms, 1,280 k-points): 15 s on 16 vCPUs (Intel Xeon).", "r²SCAN single point with electric field gradients (12 atoms, 576 k-points): 17 s on 4 vCPUs (Intel Xeon).", "Together these used 5.1 vCPU-minutes."]}}